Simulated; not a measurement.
{"formula": "CuAuO2", "space_group": "I4_122", "property": "magnetic ground state among collinear orders", "method": {"name": "r²SCAN", "program": "dft", "known_error": "On oxides and halides that come out as metals without a U in our tests, it told rightly whether a magnet has a net moment or is an antiferromagnet in 25 of 44, and gave moments to 32 of 38 that have no magnetic order. Its competing phases and elements may have used any of our builds. Put on one zero, their energies agreed within 0.13 meV per atom in nine of ten, but about one magnetic run in fifty ended in another state."}, "notes": ["The moments are spins alone, and a site's is that within a sphere whose radius is about 0.4 of its atom's shortest bond.", "The values with spin–orbit coupling rest on a further run, with no atom moved and the spins started along c. All the others leave it out.", "r²SCAN binds monovalent Cu in oxides too weakly against divalent Cu and the metal, by about 0.1 eV for each Cu atom in our test against measurement. So it makes Cu₂O unstable against CuO and Cu, though the real one is stable.", "Without a U, r²SCAN can turn an insulating oxide or halide with moments into a metal.", "r²SCAN can give a metal moments that are too large, or that the real one lacks, and can choose the wrong order."], "caution": "Some of these results are doubtful; see the notes after them.", "structure": {"cell": {"a": 4.386, "c": 10.628}, "sites": [["Cu", "4a", 0, 0, 0], ["Au", "4b", 0, 0, 0.5], ["O", "8f", 0.2273, 0.25, 0.125]], "relaxed_in": "r²SCAN", "starting_structure": "a calculated one from the Alexandria database"}, "values": {"magnetic_order": "ferrimagnetic", "kind_of_order_is_decided_in_this_method": false, "net_moment_μB_per_formula_unit": 0.08, "magnetisation_T": 0.019, "site_moments_μB": {"Cu": 0.36, "Au": -0.21}, "spin_polarisation_at_fermi_level_percent": -31, "with_spin_orbit": {"sizes_of_spin_moments_μB": {"Cu": 0.35, "Au": 0.17}, "net_spin_moment_μB_per_formula_unit": 0.15}, "without_it_on_the_same_k_points": {"sizes_of_spin_moments_μB": {"Cu": 0.36, "Au": 0.19}, "net_spin_moment_μB_per_formula_unit": 0.13}, "list_of_orders": [{"order": "the ground state's order (spins opposed in all of the bridged Au–Cu pairs at 3.10 Å, none of the Cu–Cu pairs at 3.45 Å and none at 4.39 Å)", "energy_meV_per_magnetic_atom": 0}, {"order": "spins opposed in 1/4 of the Cu–Cu pairs at 3.45 Å and half at 4.39 Å (0.1 μB on Au)", "energy_meV_per_magnetic_atom": 2.8}, {"order": "spins opposed in 3/4 of the Cu–Cu pairs at 3.45 Å and half at 4.39 Å (no moment on Au)", "energy_meV_per_magnetic_atom": 4.9}]}, "ground_state": {"method": "r²SCAN", "program": "dft", "energy_above_hull_meV_per_atom": 152}, "notes_on_the_results": {"notes": ["Another order lies about as low in the rougher runs, and the net moment is small, so the kind of order isn't decided.", "By their coarse meshes of k-points, the list's energies can be several meV off.", "The polarisation is averaged over about 0.1 eV, and is negative since it favours the minority spin.", "The crystal lies 152 meV per atom above another structure of this formula, one built by analogy with a form of AgCuO₂, in space group P6_3/mmc.", "Spins are opposed in all of the Au–Cu pairs at 3.10 Å and in none of the Au–Au pairs at 3.45 Å.", "This is the lowest state found from 15 collinear starts. The list's distances and energies, per Cu or Au atom, are from rougher runs with fewer k-points, on the structure relaxed from parallel spins. Some spins of a parallel start turned over by themselves, so there is no relaxed parallel state to compare with. The list leaves out further states, from +5.6 up.", "It isn't a half-metal: the majority spin has a gap of 0.24 eV, but the Fermi level lies 0.16 eV above it.", "Its states at the Fermi level have no value with spin–orbit coupling, since the ground state and the further runs with it and without it don't all have the same net moment, which may or may not be the coupling's doing."]}}